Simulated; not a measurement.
{"formula": "Dy2Be2GeO7", "space_group": "P-42_1m", "property": "surface energy and band edges", "of": {"face": "(1 1 0)", "terminations": ["2 O, with BeO at 0.16 Å beneath it as cut", "Dy2Be2O4, with 2 O at 1.29 Å beneath it as cut"]}, "method": {"name": "r²SCAN on a slab", "program": "our DFT code"}, "notes": ["The cut breaks 18.0 Dy–O (2.25 to 2.57 Å) and 6.0 Be–O (1.56 to 1.69 Å) bonds per nm², for the two new faces together.", "The slab's two sides differ, so its energy and stress are their means, and any pair of numbers is in the order of the terminations.", "The slab is bare and stoichiometric. A learned potential (PET-OMat) chose its cut.", "The remaining notes are on the crystal's structure and ground state.", "Dy is calculated as trivalent, with its 4f electrons held in the core, so their moment and levels are left out. Its PAW file is pslibrary's, regenerated with an added f projector that was set by agreement with VASP.", "The gap in r²SCAN is usually too narrow, but the 4f levels that are left out, above all Pr's and Tb's, can really lie inside a wide gap, and make the real one narrower still."], "caution": "Some of these results are doubtful; see the notes after them.", "structure": {"cell": {"a": 7.382, "c": 4.777}, "sites": [["Dy", "4e", 0.1582, 0.6582, 0.4945], ["Be", "4e", 0.3648, 0.8648, 0.0479], ["Ge", "2a", 0, 0, 0], ["O", "2c", 0, 0.5, 0.8145], ["O", "4e", 0.3578, 0.8578, 0.7177], ["O", "8f", 0.0811, 0.1712, 0.7832]], "relaxed_in": "r²SCAN", "starting_structure": "a measured one from the Crystallography Open Database", "slab": {"atoms": 72, "thickness_A": 15.7, "surface_cell": {"a": 4.78, "b": 10.44, "gamma": 90.0}}}, "values": {"mean_surface_energy_J_per_m2": null, "ionisation_energy_eV": null, "electron_affinity_eV": null}, "ground_state": {"method": "r²SCAN", "program": "our DFT code", "energy_above_hull_meV_per_atom": 0, "magnetic_order_without_4f_moments": "none"}, "notes_on_the_results": {"notes": ["As cut, the slab has an electric field inside, from a polar cut or from charge that passes between its sides, and it wasn't relaxed. Another termination of this face needn't have one. Such a field tilts a slab's levels, and makes its energy depend on its thickness. So its figures are unreliable, and none is given as a value."], "on_the_method": {"known_error": "None applies, since it gives no value."}}, "run_times": {"this_property": ["The learned potential PET-OMat, first guess at the structure, which DFT may not use (24 atoms): 10 s on 4 vCPUs (AMD EPYC).", "The learned potential PET-OMat, screening and relaxations of candidate slabs, 4 runs (at most 128 atoms): from 2.2 min (1 face) to 10 min (12 faces) on 16 vCPUs (AMD EPYC), summing to 20 min.", "Our DFT code, r²SCAN relaxation in a fixed cell, 8 runs (cell with vacuum): from 25 s (48 atoms, 12 k-points, 5 steps) to 2.1 min (96 atoms, 6 k-points, 8 steps) on 16 vCPUs (AMD EPYC), summing to 8.1 min.", "Our DFT code, r²SCAN single point, 14 runs: from 11 s (72 atoms, 4 k-points, cell with vacuum) to 3.6 min (72 atoms, 72 k-points, cell with vacuum) on 16 vCPUs (AMD EPYC), summing to 11 min.", "Our DFT code, r²SCAN single point, 5 runs: from 21 s (24 atoms, 50 k-points) to 33 s (48 atoms, 6 k-points, cell with vacuum) on 4 vCPUs (AMD EPYC), summing to 2.0 min.", "Our DFT code, r²SCAN single point with band energies, 4 runs (cell with vacuum): from 60 s (72 atoms, 15 k-points, bands at 22 k-points) to 2.6 min (144 atoms, 6 k-points, bands at 14 k-points) on 16 vCPUs (AMD EPYC), summing to 7.6 min.", "Our DFT code, r²SCAN single point with band energies, 2 runs (24 atoms, bands at 1 k-point): 14 s (36 k-points) and 14 s (45 k-points) on 4 vCPUs (AMD EPYC).", "Our DFT code, HSE06 single point with band energies (24 atoms, 36 k-points, bands at 2 k-points): 82 s on 16 vCPUs (AMD EPYC).", "Our DFT code, HSE06 single point, 3 runs (cell with vacuum): from 5.2 min (48 atoms, 6 k-points) to 88 min (72 atoms, 4 k-points) on 16 vCPUs (AMD EPYC), summing to 3.0 h.", "Our DFT code, HSE06 single point (96 atoms, 2 k-points, cell with vacuum): 11 min on 32 vCPUs (AMD EPYC).", "Together these used 67 vCPU-hours.", "These runs were for 5 cuts of its faces together."]}}